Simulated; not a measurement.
{"material": "amorphous Ge₂₅Si₂₂Se₅₃", "nominal_atomic_percent": {"Ge": 25.0, "Se": 53.0, "Si": 22.0}, "how_its_cells_were_made": "A learned potential (a NEP) cooled 6 melts of about 100 atoms (starting temperature 1200 K) at 0.7 K/ps, under 0.3 GPa, and another, PET-MAD, annealed them. VASP, in r²SCAN+rVV10 without spin, then relaxed each glass's atoms and volume at 0 K. The melts were cooled under a load, which was chosen to bring six trial glasses near their measured densities. So fast a quench leaves more disorder than a real glass has, and the composition may really crystallise or unmix.", "cell": "Number 4 of 6. One cell's values scatter about the glass's.", "atoms_in_the_cell": {"Ge": 25, "Se": 53, "Si": 22}, "structure": {"method": "A learned potential's quench, last relaxed in r²SCAN+rVV10 by our DFT code.", "cubic_cell_side_angstrom": 14.018, "positions_angstrom": {"Ge": [[12.11, 13.61, 5.76], [11.1, 12.92, 1.49], [12.17, 12.95, 8.07], [9.57, 12.34, 10.75], [4.41, 7.24, 1.08], [8.13, 5.38, 2.26], [11.38, 10.12, 1.93], [12.67, 5.03, 12.05], [2.17, 6.17, 0.13], [1.68, 5.67, 4.06], [1.02, 4.43, 11.43], [8.73, 10.49, 7.05], [7.36, 13.25, 11.39], [10.15, 6.94, 3.37], [11.06, 3.53, 11.01], [13.59, 12.84, 2.21], [9.87, 10.39, 9.23], [0.21, 12.94, 4.64], [10.49, 11.84, 13.01], [1.57, 7.03, 6.39], [12.24, 1.45, 10.62], [7.05, 10.57, 3.78], [9.48, 10.43, 4.7], [10.18, 8.49, 10.83], [12.44, 7.36, 11.12]], "Se": [[9.63, 3.49, 1.7], [7.73, 13.81, 13.7], [4.52, 12.53, 1.03], [5.46, 6.28, 6.95], [2.35, 3.82, 1.2], [3.51, 11.4, 4.04], [6.25, 0.96, 10.16], [12.92, 2.16, 3.43], [4.25, 2.67, 12.49], [13.41, 7.52, 7.31], [9.41, 13.93, 3.03], [9.45, 1.52, 8.32], [10.98, 4.85, 8.97], [6.48, 9.68, 7.31], [9.67, 9.5, 12.9], [3.75, 12.33, 7.37], [13.74, 8.36, 12.91], [7.13, 4.13, 8.77], [2.63, 13.43, 11.67], [12.83, 11.99, 12.12], [9.14, 6.87, 6.94], [13.73, 10.46, 1.84], [11.43, 0.93, 0.07], [1.92, 0.65, 5.07], [7.18, 8.0, 4.04], [3.17, 8.78, 7.01], [8.92, 2.94, 11.92], [0.41, 10.87, 5.88], [8.47, 12.85, 6.59], [7.63, 10.29, 1.3], [6.93, 4.13, 4.32], [5.81, 11.3, 11.99], [3.67, 3.48, 5.19], [12.24, 5.5, 3.84], [2.61, 10.1, 13.58], [5.32, 1.75, 1.84], [11.1, 7.39, 1.0], [8.33, 6.96, 10.74], [11.99, 10.61, 8.19], [0.43, 13.48, 8.63], [11.28, 8.86, 4.39], [3.31, 7.49, 11.25], [13.63, 2.99, 7.1], [2.38, 5.33, 7.99], [5.88, 5.31, 0.48], [1.74, 2.53, 9.97], [1.56, 0.04, 1.33], [0.9, 9.92, 9.87], [10.18, 3.11, 5.48], [5.78, 0.42, 5.06], [0.85, 7.2, 2.11], [3.9, 6.83, 3.64], [13.06, 4.31, 0.34]], "Si": [[6.56, 11.91, 0.21], [10.68, 0.05, 9.55], [4.55, 3.49, 0.56], [10.07, 12.75, 4.89], [7.09, 7.76, 6.3], [1.64, 9.01, 11.8], [3.73, 13.32, 5.3], [12.96, 0.2, 12.55], [1.19, 0.58, 13.19], [5.31, 2.39, 4.0], [0.09, 7.78, 9.44], [2.65, 10.75, 6.08], [2.0, 2.85, 13.01], [5.04, 5.32, 4.97], [11.06, 3.47, 3.44], [13.92, 1.64, 8.97], [8.85, 5.69, 8.93], [12.19, 1.94, 5.65], [8.05, 2.37, 9.89], [12.85, 6.12, 1.67], [3.73, 11.98, 13.0], [1.81, 6.26, 9.98]]}}, "density": {"method": "The volume that VASP's r²SCAN+rVV10 gave after the learned potential's quench.", "known_error": "It was about 4% under the measured density in 32 chalcogenide glasses and films.", "g_per_cm3": 3.99}, "thermal_conductivity": {"method": "Calculated by the harmonic theory of Allen and Feldman, in r²SCAN+rVV10 without spin, by our plane-wave PAW DFT code. That relaxed the cell's atoms again at its volume, to 0.003 eV/Å, and found its force constants by perturbation theory, at 300 eV and Γ. They were interpolated to 4×4×4 wavevectors, with the long-ranged forces of the Born charges. A mode's diffusivity sums its couplings to the others by the heat flux, and we gave that sum's delta function a Gaussian's standard deviation of 0.49 meV, which is four spacings of the lower half of the modes. The modes have Bose–Einstein statistics, and the structure is frozen at every temperature. Anharmonicity, the long free paths of sound waves, any electrons' heat and a film's interfaces are left out.", "known_error": "It usually reads low, and it failed its check on changes. For about 35 chalcogenide glasses and films at room temperature, it gave a median of about 0.75 of the measured value, and 0.6 to 1.15 for eight in ten. Most bulk selenides read about 0.7, as did Ge₂Sb₂Te₅, the best-measured film, while one laboratory's films and two Te-rich glasses mostly read high. It followed the changes among bulk Ge–Ga–Se glasses, but among like tellurides it did worse than assuming none. Other temperatures are unchecked, and many such glasses soften or crystallise below 600 K.", "at_300_k_w_per_m_k": 0.201, "along_x_y_and_z_at_300_k_w_per_m_k": [0.177, 0.23, 0.197], "by_temperature_w_per_m_k": {"100 K": 0.173, "150 K": 0.188, "200 K": 0.195, "250 K": 0.199, "300 K": 0.201, "400 K": 0.204, "500 K": 0.205, "600 K": 0.206}}, "dielectric_response": {"method": "Perturbation theory in r²SCAN+rVV10 by our DFT code, on one shifted k-point, with the ions' part from the harmonic modes at Γ. One soft mode can dominate that part in a cell.", "known_error": "These weren't checked against measurements, and defect levels in a quenched cell's gap can inflate them. In 99 chalcogenide cells the electronic constant was a median 6% above that of a method in VASP, and the static one 9%. In this cell, the program warned that the k-points may be too few for this response.", "electronic_dielectric_constant": 8.27, "static_dielectric_constant": 13.2, "mean_born_charges_e": {"Ge": 1.32, "Se": -1.49, "Si": 2.1}}, "run_times": ["r²SCAN+rVV10 relaxation, perturbation theory with a field and Allen–Feldman sums in our DFT code (100 atoms): 2,557 s on 16 vCPUs (Intel Xeon)."]}